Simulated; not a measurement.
{"formula": "Na2SeI6", "space_group": "R-3", "property": "one free layer's structure and bands, and the energy to peel it off the crystal", "method": {"name": "r²SCAN+rVV10, with HSE06 for the gap that is marked so", "program": "dft", "known_error": "In our tests its exfoliation energies lay within the wide scatter of measurements for three crystals and 35% under the one measurement for a fourth, the gaps of 11 monolayers were on average a fifth narrower than tunnelling spectra give on a substrate (which itself narrows them), and the ionisation energies of three dichalcogenides were within 0.15 eV of the usual values on a substrate, so that with the narrow gaps their affinities came out 0.4 to 0.6 eV too large, while wide-gap BN's ionisation energy was 1.5 eV too small. Those tests were all without HSE06."}, "notes": ["The layer's other figures leave out spin–orbit coupling.", "The shortest contact between the crystal's layers is I–I.", "The layer was relaxed with about 14 Å of vacuum between its images, keeping its symmetry, and wasn't tested for distortions or unstable vibrations. Its cell is converged to about 0.3% by its stress, with any steps made between relaxations in fixed cells.", "The space group and the ground state are the bulk crystal's, as are the sizes of the errors in the later notes, though their warnings about the method hold for the layer too.", "The remaining notes are on the crystal's structure and ground state.", "The gap of a halide in r²SCAN+rVV10 is typically 25 to 35% too narrow, by our tests.", "With spin–orbit coupling a gap in r²SCAN+rVV10 is usually too narrow, so it needn't be nearer the real one than the gap without."], "caution": "Some of these results are doubtful; see the notes after them.", "values": {"exfoliation_energy_meV_per_Å2": 13.2, "exfoliation_energy_meV_per_atom": 73, "layer_band_gap_eV": 2.09, "layer_gap_is_direct": null, "layer_least_direct_gap_eV": 2.14, "layer_least_direct_gap_at": "M", "layer_band_gap_hse06_eV": 2.71, "layer_band_gap_with_spin_orbit_eV": 1.83, "layer_ionisation_energy_eV": 6.78, "layer_electron_affinity_eV": 4.69, "layer_magnetic_order": "none", "layer_thickness_between_outermost_nuclei_Å": 3.38, "layer_strain_when_freed_percent": -0.3, "layer_spacing_in_the_crystal_Å": 6.51, "shortest_contact_between_layers_Å": 4.02}, "structure": {"free_layer": {"layer_group_in_its_standard_setting": "p-31m", "cell": {"a": 7.567, "b": 7.567, "gamma": 120.0}, "columns": ["element", "x", "y", "height_Å"], "atoms": [["Na", 0.3333, 0.6667, 0.0], ["Na", 0.6667, 0.3333, 0.0], ["Se", 0.0, 0.0, 0.0], ["I", 0.0, 0.6995, -1.692], ["I", 0.3005, 0.3005, -1.692], ["I", 0.6995, 0.0, -1.692], ["I", 0.0, 0.3005, 1.692], ["I", 0.3005, 0.0, 1.692], ["I", 0.6995, 0.6995, 1.692]], "relaxed_in": "r²SCAN+rVV10"}, "bulk_crystal": {"cell": {"a": 7.593, "c": 19.525}, "sites": [["Na", "6c", 0, 0, 0.3184], ["Se", "3a", 0, 0, 0], ["I", "18f", 0.0316, 0.3157, 0.0861]], "relaxed_in": "r²SCAN+rVV10", "starting_structure": "a calculated one, made by putting other elements into a structure from the Materials Project or the Crystallography Open Database and relaxing it with the learned potential PET-OMat"}}, "ground_state": {"method": "r²SCAN+rVV10", "program": "dft", "energy_above_hull_meV_per_atom": 40, "magnetic_order": "none"}, "notes_on_the_results": {"notes": ["The layer's gap comes out indirect, with its valence top at K and its conduction bottom at M, but by under 0.1 eV, too little for the method to settle.", "In HSE06, by the DFT code, at the same positions and without spin–orbit coupling, the layer's gap is 2.71 eV, direct or nearly so. The crystal's gap in HSE06 is 2.32 eV.", "In the DFT code's r²SCAN+rVV10, the layer's gap is 1.83 eV with spin–orbit coupling and 2.09 eV without."]}, "run_times": {"this_property": ["r²SCAN+rVV10 single point, 13 runs (9 atoms): from 10 s (45 k-points) to 19 s (12 k-points, cell with vacuum) on 4 vCPUs (Intel Xeon), summing to 2.9 min.", "r²SCAN+rVV10 relaxation in a fixed cell, 3 runs (9 atoms, 9 k-points, cell with vacuum): from 20 s (4 steps) to 28 s (5 steps) on 4 vCPUs (Intel Xeon), summing to 68 s.", "r²SCAN+rVV10 single point with band energies, 4 runs (9 atoms, 9 k-points, cell with vacuum): from 13 s to 23 s (both of those: bands at 32 k-points) on 16 vCPUs (Intel Xeon), summing to 77 s.", "HSE06 single point with band energies (9 atoms, 12 k-points, bands at 3 k-points, cell with vacuum): 27 s on 32 vCPUs (Intel Xeon).", "HSE06 single point with band energies (9 atoms, 3×3×3 k-mesh, bands at 6 k-points): 25 s on 16 vCPUs (Intel Xeon).", "r²SCAN+rVV10+SOC single point with band energies, 2 runs (9 atoms, 12 k-points, cell with vacuum): 25 s (bands at 9 k-points) and 25 s (with a search for the band edges over many further k-points) on 16 vCPUs (Intel Xeon).", "Together these used 71 vCPU-minutes."]}}